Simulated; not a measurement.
{"formula": "BiCu3Mn4O12", "space_group": "Im-3", "property": "band gap", "method": {"name": "HSE06, without phonons or spin–orbit coupling", "program": "dft", "known_error": "In our tests HSE06 and r²SCAN disagreed on which magnets are half-metals, as on Co₂MnSi and Co₂FeSi, and we have no test of one spin's gap against measurement."}, "notes": ["HSE06 exaggerates a metal's splitting of the spins, and can make a half-metal of one that really has no such gap, or no moments.", "The calculation keeps the crystal's symmetry, so it could miss a gap that needs orbitals or charges to order, or atoms to pair.", "The remaining notes are on the crystal's structure and ground state.", "r²SCAN binds monovalent Cu in oxides too weakly against divalent Cu and the metal, by about 0.1 eV for each Cu atom in our test against measurement. So it makes Cu₂O unstable against CuO and Cu, though the real one is stable.", "r²SCAN+U can choose the wrong magnetic order, or give one to a crystal that really has none."], "caution": "The crystal's structure or ground state is in some doubt; see the notes after the results.", "structure": {"cell": {"a": 7.3}, "sites": [["Bi", "2a", 0, 0, 0], ["Cu", "6b", 0, 0.5, 0.5], ["Mn", "8c", 0.25, 0.25, 0.25], ["O", "24g", 0, 0.1801, 0.3022]], "relaxed_in": "r²SCAN+U (U = 1.7 eV on Mn)", "starting_structure": "a calculated one from the Materials Project"}, "values": {"band_gap_eV": 0.0, "gap_of_one_spin_eV": 3.32, "sizes_of_the_largest_moments_within_atomic_spheres_μB": {"Mn": 2.92, "Cu": 0.73}}, "ground_state": {"method": "r²SCAN+U", "program": "dft", "energy_above_hull_meV_per_atom": 23, "band_gap_eV": 0.0, "band_gap_with_spin_orbit_eV": 0.0, "magnetic_order": "ferrimagnetic"}, "notes_on_the_results": {"notes": ["It is a half-metal in HSE06: the minority spin has a gap of 3.32 eV, with the Fermi level about 1.6 eV above the gap's lower edge.", "In r²SCAN+U it is a half-metal too.", "The remaining notes are on the crystal's structure and ground state.", "The crystal's relaxation began in space group C2/m with 20 atoms in the primitive cell, and ended within 0.03 Å of the higher symmetry of space group Im-3.", "The crystal comes out as a metal with its U, which suits insulators: a U favours moments, and an order of charges or orbitals that would open a gap can be missed."]}, "run_times": {"this_property": ["HSE06 single point with band energies, 2 runs (20 atoms, 96 k-points, bands at 4 k-points, spin-polarised): 1.9 to 4.5 min each on 16 vCPUs (Intel Xeon).", "PBEsol+U single point, 6 runs (20 atoms, 16 k-points, spin-polarised): 11 to 17 s each on 4 vCPUs (Intel Xeon), summing to 91 s.", "PBEsol+U search for the lowest filling of the orbitals (20 atoms, 16 k-points, spin-polarised, light settings): 21 s on 4 vCPUs (Intel Xeon).", "Together these used 1.8 vCPU-hours."]}}